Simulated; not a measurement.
{"formula": "Li2O2", "space_group": "P-6m2", "property": "refractive index and optical absorption", "method": {"name": "r²SCAN by independent particles, moved to HSE06's gap, without excitons, local fields, phonons or spin–orbit coupling", "program": "dft", "known_error": "In our tests on 54 crystals with direct gaps over 1.2 eV, it missed the refractive index measured below the gap by 3% on average, while Abbe numbers were about a quarter too high, and absorption near the edge was often only half the measured."}, "notes": ["Local fields, which are strong in an O–O pair, would lower the index most along its bond, and can halve the birefringence.", "The onsets share the error of HSE06's gap. In our tests on 150 semiconductors to which it gave 1 to 4 eV, HSE06 missed the measured gap by 0.3 eV on average, and was up to about 1 eV too narrow in ionic ones.", "The remaining notes are on the crystal's structure and ground state.", "The gap in r²SCAN is typically 20 to 30% too narrow, by our tests."], "caution": "The crystal's structure or ground state is in some doubt; see the notes after the results.", "structure": {"cell": {"a": 3.096, "c": 3.94}, "sites": [["Li", "1a", 0, 0, 0], ["Li", "1d", "1/3", "2/3", 0.5], ["O", "2i", "2/3", "1/3", 0.1934]], "relaxed_in": "r²SCAN", "starting_structure": "a calculated one from the Alexandria database"}, "values": {"refractive_index_at_long_wavelengths": 1.64, "electronic_permittivity": 2.69, "refractive_index_at_589_nm": 1.66, "refractive_index_at_589_nm_by_polarisation": {"across c": 1.52, "along c": 1.9}, "birefringence_at_long_wavelengths": 0.368, "birefringence_at_589_nm": 0.385, "abbe_number": 56, "onset_of_direct_absorption_at_1_per_μm_eV": 4.6, "onset_above_band_gap_eV": 0.68, "onset_of_direct_absorption_at_10_per_μm_eV": 8.43, "direct_absorption_at_589_nm_per_μm": 0, "efficiency_of_an_ideal_solar_cell_0.5_μm_thick_by_direct_absorption_percent": 0.0}, "ground_state": {"method": "r²SCAN", "program": "dft", "energy_above_hull_meV_per_atom": 31, "magnetic_order": "none"}, "notes_on_the_results": {"notes": ["Every transition is moved up by 1.59 eV, which makes the least direct gap 4.50 eV, as in HSE06. The band gap in HSE06 is 3.92 eV, and without phonons nothing is absorbed between the two.", "The transition across r²SCAN's least direct gap, at A, is weak: its Kane energy 2|p|²/m is 0.24 eV, as a mean over polarisations (0.36 across c and 0.00 along c). That is summed over the 2 transitions within about 0.03 eV of the lowest. No transition at that point up to 3.0 eV higher has a mean Kane energy of 1 eV.", "Some polarisation reaches 1 per μm at 4.54 eV, and at 6.72 eV all of them do, a spread of 2.19 eV. By axis, it is first reached at 4.54 eV across c and 6.72 eV along c.", "Up to 11 eV, the mean ε₂, smoothed, has a peak of 7.6 at 8.9 eV.", "The remaining notes are on the crystal's structure and ground state.", "The crystal lies 31 meV per atom above another structure of this formula, one from the Materials Project in space group P6_3/mmc."]}, "run_times": {"this_property": ["HSE06 single point (4 atoms, 384 k-points): 3 s on 16 vCPUs (AMD EPYC).", "r²SCAN single point with independent-particle optics, 2 runs (4 atoms, 567 k-points): 3 s (1 k-point for the optics, 7 empty bands) and 8 s (10 empty bands) on 4 vCPUs (AMD EPYC).", "Together these used 92 vCPU-seconds."]}}